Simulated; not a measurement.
{"formula": "ZrIr5Al4", "space_group": "P4/mmm", "property": "optical response and colour of a metal", "method": {"name": "r²SCAN", "program": "dft", "known_error": "In our tests on 21 metals, its reflectance near 633 nm missed the measured one by 4 percentage points in the median, but by 19 to 28 in copper, TiN and AuAl₂, and in an earlier test by 38 in VN."}, "notes": ["The spectrum is that of independent particles, without local fields or spin–orbit coupling. The free electrons' damping isn't calculated, but taken as 0.1 eV. The transitions between bands are smeared by 0.1 eV, and their lifetimes, which would smooth peaks and dips, are left out.", "A reflectance is a flat surface's at normal incidence, and the colour is that of its mirror reflection in daylight. They and ε are means over polarisations. The film is free-standing and has that mean ε, and the sunlight is AM1.5G. The sphere is far smaller than the wavelength, and a value for a range is a mean over photon energy.", "The lowest plasmon is taken as the first energy at which ε₁ rises through zero with an ε₂ under 2, or under 5 if that zero is sharp. The strongest peak of energy loss can lie far higher. Over 8 eV ε₁ often grazes zero, so the plasmon can be many eV wide, and another zero could have counted. Its energy hasn't been tested against measurement."], "structure": {"cell": {"a": 2.977, "c": 16.052}, "sites": [["Zr", "1a", 0, 0, 0], ["Ir", "1d", 0.5, 0.5, 0.5], ["Ir", "2h", 0.5, 0.5, 0.123], ["Ir", "2h", 0.5, 0.5, 0.3133], ["Al", "2g", 0, 0, 0.2144], ["Al", "2g", 0, 0, 0.4053]], "relaxed_in": "r²SCAN", "starting_structure": "a calculated one from the Alexandria database"}, "values": {"unscreened_plasma_energy_of_free_electrons_eV": 5.21, "least_unscreened_plasma_energy_over_polarisations_eV": 4.89, "polarisation_of_plasmon_and_onset": "none, as they are those of the mean ε", "lowest_plasmon_eV": 23.91, "interband_onset_eV": null, "reflectance_percent": {"450 nm": 43, "550 nm": 47, "633 nm": 48, "650 nm": 48}, "permittivity_at_633_nm": {"ε1": 4.8, "ε2": 19}, "interband_ε2": {"0.5 eV": 36, "0.75 eV": 15, "1 eV": 9.6, "1.25 eV": 9.7, "1.5 eV": 13, "2 eV": 18, "3 eV": 13, "5 eV": 11}, "colour_CIELAB": {"L*": 74, "a*": 1, "b*": 5, "C*": 5}, "sunlight_absorbed_by_an_opaque_piece_percent": 48, "daylight_through_a_10_nm_film_percent": 28, "width_of_hyperbolic_range_eV": 0.0, "absorption_of_a_small_sphere_in_water_um2_per_um3": {"400 to 700 nm": 14, "700 to 1350 nm": 8.2}, "mean_interband_ε2_from_800_to_2500_nm": 14}, "ground_state": {"method": "r²SCAN", "program": "dft", "energy_above_hull_meV_per_atom": 0, "magnetic_order": "none"}, "notes_on_the_results": {"notes": ["The free electrons' plasma energy is 5.21 eV (5.4 across c and 4.9 along c). The mean ε₁ first rises through zero at 1.28 eV, but with an ε₂ of 11 that is too damped to count as a plasmon. The lowest zero that is sharp, or has little loss, is the plasmon at 23.91 eV.", "Up to 8 eV, the mean ε₂ of the transitions between bands has local peaks of 18 at 1.9 eV and 9.1 at 7.4 eV. It is already over 1 at 0.3 eV, the lowest energy that is looked at, so no onset is given. A clear window, in which it stays under 1 just above the plasmon, is looked for only where the plasmon lies under 5 eV.", "At 633 nm, by axis, ε is 6.5 + 15i across c and 1.4 + 25i along c. Depending on the polarisation, it reflects 44% across c and 56% along c, a contrast of 12 points.", "Between 0.5 and 5 eV, a small sphere of it in water absorbs with its most prominent peak at 1.24 eV, where its cross-section for each volume is 11 μm² per μm³ and ε is −5.0 + 9.6i for the polarisation that absorbs most. By 5 eV that cross-section has risen further, to 45. The sphere's plasmon needs ε₁ near −3.5 and a small ε₂.", "From 1.99 eV to 2.38 eV, ε₁ is negative for one polarisation and positive for another, and that is the widest of several such stretches. But to count as hyperbolic it has to be larger in size than ε₂ in both, and no such range is 0.05 eV wide. Within that stretch it comes nearest at 2.16 eV, where ε is 5.9 + 16i across c and −3.7 + 18i along c."]}, "run_times": {"this_property": ["r²SCAN single point with independent-particle optics (10 atoms, 400 k-points, 75 empty bands): 37 min on 4 vCPUs (AMD EPYC)."]}}